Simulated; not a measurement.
{"material": "amorphous Hf₀.₅La₀.₅O₁.₅N₀.₁₇ on 4H-SiC", "family": "amorphous insulators on GaN and silicon carbide", "design": {"channel": "4H-SiC", "host": "La", "guest": "Hf", "share": 0.5, "nitrogen": 0.1}, "what": "one periodic stack of amorphous Hf₀.₅La₀.₅O₁.₅N₀.₁₇ and 4H-SiC(0001), with two interfaces", "formula": "Hf17La17C120H24N7O61Si120", "method": "Quenched from the melt with the learned potential PET-MAD, and partly relaxed in r²SCAN with the channel's inner planes held. The barriers use this stack's line-up, HSE06 edges for the channel, and dielectric-dependent PBE0 edges for the vibrating glass. The channel is two mirrored halves, whose backs are capped with hydrogen and face each other across a gap.", "check_against_measurements": {"summary": "Barriers for holes were compared with 18 photoemission values from three groups, mostly of simple oxides on GaN. A change of insulator within one group's values was 0.63 eV off, against 1.03 eV for predicting no change, but among the metal oxides alone it was hardly better than predicting no change. Barriers for electrons failed the same check (1.6 eV off, no better than no change), and oxynitrides, the interface's own dipole and the other properties are unchecked.", "properties": {"barrier for holes": {"bar": "missed, with an error in a change of 0.63 eV, where 0.5 was allowed and predicting no change gives 1.03", "least_change_taken_as_resolved": "0.65 eV"}}, "failed": {"barrier for electrons": "an error in a change of 1.63 eV, against a bar of 0.50 and 1.60 for predicting no change"}}, "known_limit": "Against 12 measured cases on GaN and SiC, ten of this method's conduction edges were within about 0.8 eV, as often high as low. MgO's was about 3 eV too low, and that of an oxide of Al and Ti 1.5 eV too high. So a change in the barrier for electrons between insulators was no better than predicting none.", "caveats": ["By our own rule, a cell is partly crystallised if its cations' strongest Bragg peak is over half a perfect crystal's. Glassy ones have 0.15 to 0.4 of it, and some lie between.", "The hybrid's gaps of these glasses can miss those of real films by about 2 eV either way. Silica's is 9.9 eV against a measured 8.9 (Afanas'ev and Stesmans, 2000), and MgO's barriers on GaN are 2.3 eV for holes and 0.1 for electrons, against a measured 1.2 and 2.8 (Supardan and colleagues, 2019)."], "against_photoemission": "This very pair wasn't compared. In the check's Al₂Hf₂O₇ on 4H-SiC, the insulator's conduction edge over the channel's valence edge is 0.24 eV below one group's measured value, and the barrier for holes is 1.01 eV above one group's measured value. In the check's HfO₂ on 4H-SiC, the insulator's conduction edge over the channel's valence edge is 0.23 eV above one group's measured value, and the barrier for holes is 0.57 eV above one group's measured value. Nitrogen moves the valence edge, and this design may miss by another amount.", "quench_ps": 13.8, "partly_crystallised": false, "strongest_bragg_peak_of_the_cations": 0.287, "barriers_ev": {"electrons": -0.325, "holes": 2.116}, "r2scan_gap_at_one_k_point_ev": 2.192, "largest_force_left_ev_angstrom": 0.069, "structure_from_learned_potential": {"lattice_angstrom": [[9.228, 5.328, 0.0], [-9.228, 5.328, 0.0], [0.0, 0.0, 44.914]], "sites_fractional": [["Si", 0.0031, 0.5047, 0.6101], ["Si", 0.1706, 0.8374, 0.6111], ["Si", 0.0001, 0.0023, 0.6109], ["Si", 0.1696, 0.3358, 0.6093], ["Si", 0.3342, 0.6703, 0.609], ["Si", 0.337, 0.1678, 0.6107], ["Si", 0.5001, 0.4987, 0.6102], ["Si", 0.661, 0.8244, 0.6105], ["Si", 0.5142, 0.0014, 0.6092], ["Si", 0.6675, 0.3337, 0.6106], ["Si", 0.8387, 0.6717, 0.6106], ["Si", 0.8401, 0.1749, 0.6103], ["C", 0.1677, 0.6708, 0.5962], ["C", 0.3406, 0.0015, 0.5974], ["C", 0.1683, 0.167, 0.5967], ["C", 0.3354, 0.5021, 0.5959], ["C", 0.5021, 0.8319, 0.5948], ["C", 0.5008, 0.3336, 0.5962], ["C", 0.6688, 0.6643, 0.5962], ["C", 0.8309, 0.9996, 0.5979], ["C", 0.6736, 0.1718, 0.5957], ["C", 0.835, 0.5027, 0.5968], ["C", 0.0041, 0.8378, 0.5965], ["C", 0.0044, 0.338, 0.5955], ["Si", 0.1666, 0.6676, 0.5542], ["Si", 0.3345, 0.0001, 0.5547], ["Si", 0.1669, 0.1664, 0.5543], ["Si", 0.3337, 0.5003, 0.554], ["Si", 0.5004, 0.833, 0.5535], ["Si", 0.5, 0.3333, 0.5542], ["Si", 0.667, 0.666, 0.5542], ["Si", 0.8325, 0.9998, 0.5548], ["Si", 0.668, 0.1678, 0.554], ["Si", 0.8333, 0.5004, 0.5545], ["Si", 0.0007, 0.8341, 0.5543], ["Si", 0.0005, 0.3342, 0.5539], ["C", 0.1667, 0.5, 0.5402], ["C", 0.3333, 0.8333, 0.5402], ["C", 0.1667, 1.0, 0.5402], ["C", 0.3333, 0.3333, 0.5402], ["C", 0.5, 0.6667, 0.5402], ["C", 0.5, 0.1667, 0.5402], ["C", 0.6667, 0.5, 0.5402], ["C", 0.8333, 0.8333, 0.5402], ["C", 0.6667, 1.0, 0.5402], ["C", 0.8333, 0.3333, 0.5402], ["C", 0.0, 0.6667, 0.5402], ["C", 0.0, 0.1667, 0.5402], ["Si", 0.1667, 0.5, 0.498], ["Si", 0.3333, 0.8333, 0.498], ["Si", 0.1667, 1.0, 0.498], ["Si", 0.3333, 0.3333, 0.498], ["Si", 0.5, 0.6667, 0.498], ["Si", 0.5, 0.1667, 0.498], ["Si", 0.6667, 0.5, 0.498], ["Si", 0.8333, 0.8333, 0.498], ["Si", 0.6667, 1.0, 0.498], ["Si", 0.8333, 0.3333, 0.498], ["Si", 0.0, 0.6667, 0.498], ["Si", 0.0, 0.1667, 0.498], ["C", 0.1667, 0.6667, 0.484], ["C", 0.3333, 0.0, 0.484], ["C", 0.1667, 0.1667, 0.484], ["C", 0.3333, 0.5, 0.484], ["C", 0.5, 0.8333, 0.484], ["C", 0.5, 0.3333, 0.484], ["C", 0.6667, 0.6667, 0.484], ["C", 0.8333, 0.0, 0.484], ["C", 0.6667, 0.1667, 0.484], ["C", 0.8333, 0.5, 0.484], ["C", 0.0, 0.8333, 0.484], ["C", 0.0, 0.3333, 0.484], ["Si", 0.1667, 0.6667, 0.442], ["Si", 0.3333, 0.0, 0.442], ["Si", 0.1667, 0.1667, 0.442], ["Si", 0.3333, 0.5, 0.442], ["Si", 0.5, 0.8333, 0.442], ["Si", 0.5, 0.3333, 0.442], ["Si", 0.6667, 0.6667, 0.442], ["Si", 0.8333, 0.0, 0.442], ["Si", 0.6667, 0.1667, 0.442], ["Si", 0.8333, 0.5, 0.442], ["Si", 0.0, 0.8333, 0.442], ["Si", 0.0, 0.3333, 0.442], ["C", 1.0, 0.5, 0.4281], ["C", 0.1667, 0.8333, 0.4281], ["C", 0.0, 0.0, 0.4281], ["C", 0.1667, 0.3333, 0.4281], ["C", 0.3333, 0.6667, 0.4281], ["C", 0.3333, 0.1667, 0.4281], ["C", 0.5, 0.5, 0.4281], ["C", 0.6667, 0.8333, 0.4281], ["C", 0.5, 1.0, 0.4281], ["C", 0.6667, 0.3333, 0.4281], ["C", 0.8333, 0.6667, 0.4281], ["C", 0.8333, 0.1667, 0.4281], ["Si", 1.0, 0.5, 0.3859], ["Si", 0.1667, 0.8333, 0.3859], ["Si", 0.0, 0.0, 0.3859], ["Si", 0.1667, 0.3333, 0.3859], ["Si", 0.3333, 0.6667, 0.3859], ["Si", 0.3333, 0.1667, 0.3859], ["Si", 0.5, 0.5, 0.3859], ["Si", 0.6667, 0.8333, 0.3859], ["Si", 0.5, 1.0, 0.3859], ["Si", 0.6667, 0.3333, 0.3859], ["Si", 0.8333, 0.6667, 0.3859], ["Si", 0.8333, 0.1667, 0.3859], ["C", 0.1667, 0.6667, 0.3719], ["C", 0.3333, 0.0, 0.3719], ["C", 0.1667, 0.1667, 0.3719], ["C", 0.3333, 0.5, 0.3719], ["C", 0.5, 0.8333, 0.3719], ["C", 0.5, 0.3333, 0.3719], ["C", 0.6667, 0.6667, 0.3719], ["C", 0.8333, 0.0, 0.3719], ["C", 0.6667, 0.1667, 0.3719], ["C", 0.8333, 0.5, 0.3719], ["C", 0.0, 0.8333, 0.3719], ["C", 0.0, 0.3333, 0.3719], ["H", 0.1667, 0.6667, 0.348], ["H", 0.3333, 0.0, 0.348], ["H", 0.1667, 0.1667, 0.348], ["H", 0.3333, 0.5, 0.348], ["H", 0.5, 0.8333, 0.348], ["H", 0.5, 0.3333, 0.348], ["H", 0.6667, 0.6667, 0.348], ["H", 0.8333, 0.0, 0.348], ["H", 0.6667, 0.1667, 0.348], ["H", 0.8333, 0.5, 0.348], ["H", 0.0, 0.8333, 0.348], ["H", 0.0, 0.3333, 0.348], ["Si", 0.0082, 0.5031, 0.9991], ["Si", 0.1633, 0.831, 0.001], ["Si", 0.9947, 0.9966, 0.0001], ["Si", 0.1656, 0.3333, 0.0009], ["Si", 0.3368, 0.6717, 0.0021], ["Si", 0.3258, 0.1618, 0.9996], ["Si", 0.4974, 0.5014, 0.0002], ["Si", 0.6648, 0.8349, 0.9987], ["Si", 0.4961, 0.0016, 0.9996], ["Si", 0.6632, 0.3332, 0.9999], ["Si", 0.8315, 0.6652, 0.9981], ["Si", 0.8299, 0.1706, 0.9982], ["C", 0.1672, 0.6676, 0.0148], ["C", 0.3291, 0.9992, 0.0146], ["C", 0.162, 0.1644, 0.0137], ["C", 0.3318, 0.5, 0.0146], ["C", 0.5025, 0.838, 0.0145], ["C", 0.4959, 0.332, 0.0135], ["C", 0.6663, 0.6672, 0.0131], ["C", 0.831, 0.0026, 0.0132], ["C", 0.6648, 0.1686, 0.0135], ["C", 0.8351, 0.5001, 0.012], ["C", 0.9954, 0.8309, 0.0136], ["C", 0.9988, 0.3337, 0.0137], ["Si", 0.1666, 0.6667, 0.0564], ["Si", 0.3328, 1.0, 0.0561], ["Si", 0.1657, 0.166, 0.056], ["Si", 0.3332, 0.4998, 0.0564], ["Si", 0.501, 0.8346, 0.0561], ["Si", 0.4992, 0.3328, 0.0558], ["Si", 0.6669, 0.667, 0.0555], ["Si", 0.8327, 0.0007, 0.0555], ["Si", 0.6666, 0.167, 0.0557], ["Si", 0.8338, 0.5002, 0.0553], ["Si", 0.9987, 0.8328, 0.0559], ["Si", 0.9995, 0.3333, 0.0558], ["C", 0.1667, 0.5, 0.07], ["C", 0.3333, 0.8333, 0.07], ["C", 0.1667, 1.0, 0.07], ["C", 0.3333, 0.3333, 0.07], ["C", 0.5, 0.6667, 0.07], ["C", 0.5, 0.1667, 0.07], ["C", 0.6667, 0.5, 0.07], ["C", 0.8333, 0.8333, 0.07], ["C", 0.6667, 1.0, 0.07], ["C", 0.8333, 0.3333, 0.07], ["C", 0.0, 0.6667, 0.07], ["C", 0.0, 0.1667, 0.07], ["Si", 0.1667, 0.5, 0.1121], ["Si", 0.3333, 0.8333, 0.1121], ["Si", 0.1667, 1.0, 0.1121], ["Si", 0.3333, 0.3333, 0.1121], ["Si", 0.5, 0.6667, 0.1121], ["Si", 0.5, 0.1667, 0.1121], ["Si", 0.6667, 0.5, 0.1121], ["Si", 0.8333, 0.8333, 0.1121], ["Si", 0.6667, 1.0, 0.1121], ["Si", 0.8333, 0.3333, 0.1121], ["Si", 0.0, 0.6667, 0.1121], ["Si", 0.0, 0.1667, 0.1121], ["C", 0.1667, 0.6667, 0.1262], ["C", 0.3333, 0.0, 0.1262], ["C", 0.1667, 0.1667, 0.1262], ["C", 0.3333, 0.5, 0.1262], ["C", 0.5, 0.8333, 0.1262], ["C", 0.5, 0.3333, 0.1262], ["C", 0.6667, 0.6667, 0.1262], ["C", 0.8333, 0.0, 0.1262], ["C", 0.6667, 0.1667, 0.1262], ["C", 0.8333, 0.5, 0.1262], ["C", 0.0, 0.8333, 0.1262], ["C", 0.0, 0.3333, 0.1262], ["Si", 0.1667, 0.6667, 0.1682], ["Si", 0.3333, 0.0, 0.1682], ["Si", 0.1667, 0.1667, 0.1682], ["Si", 0.3333, 0.5, 0.1682], ["Si", 0.5, 0.8333, 0.1682], ["Si", 0.5, 0.3333, 0.1682], ["Si", 0.6667, 0.6667, 0.1682], ["Si", 0.8333, 0.0, 0.1682], ["Si", 0.6667, 0.1667, 0.1682], ["Si", 0.8333, 0.5, 0.1682], ["Si", 0.0, 0.8333, 0.1682], ["Si", 0.0, 0.3333, 0.1682], ["C", 1.0, 0.5, 0.1821], ["C", 0.1667, 0.8333, 0.1821], ["C", 0.0, 0.0, 0.1821], ["C", 0.1667, 0.3333, 0.1821], ["C", 0.3333, 0.6667, 0.1821], ["C", 0.3333, 0.1667, 0.1821], ["C", 0.5, 0.5, 0.1821], ["C", 0.6667, 0.8333, 0.1821], ["C", 0.5, 1.0, 0.1821], ["C", 0.6667, 0.3333, 0.1821], ["C", 0.8333, 0.6667, 0.1821], ["C", 0.8333, 0.1667, 0.1821], ["Si", 1.0, 0.5, 0.2242], ["Si", 0.1667, 0.8333, 0.2242], ["Si", 0.0, 0.0, 0.2242], ["Si", 0.1667, 0.3333, 0.2242], ["Si", 0.3333, 0.6667, 0.2242], ["Si", 0.3333, 0.1667, 0.2242], ["Si", 0.5, 0.5, 0.2242], ["Si", 0.6667, 0.8333, 0.2242], ["Si", 0.5, 1.0, 0.2242], ["Si", 0.6667, 0.3333, 0.2242], ["Si", 0.8333, 0.6667, 0.2242], ["Si", 0.8333, 0.1667, 0.2242], ["C", 0.1667, 0.6667, 0.2383], ["C", 0.3333, 0.0, 0.2383], ["C", 0.1667, 0.1667, 0.2383], ["C", 0.3333, 0.5, 0.2383], ["C", 0.5, 0.8333, 0.2383], ["C", 0.5, 0.3333, 0.2383], ["C", 0.6667, 0.6667, 0.2383], ["C", 0.8333, 0.0, 0.2383], ["C", 0.6667, 0.1667, 0.2383], ["C", 0.8333, 0.5, 0.2383], ["C", 0.0, 0.8333, 0.2383], ["C", 0.0, 0.3333, 0.2383], ["H", 0.1667, 0.6667, 0.2621], ["H", 0.3333, 0.0, 0.2621], ["H", 0.1667, 0.1667, 0.2621], ["H", 0.3333, 0.5, 0.2621], ["H", 0.5, 0.8333, 0.2621], ["H", 0.5, 0.3333, 0.2621], ["H", 0.6667, 0.6667, 0.2621], ["H", 0.8333, 0.0, 0.2621], ["H", 0.6667, 0.1667, 0.2621], ["H", 0.8333, 0.5, 0.2621], ["H", 0.0, 0.8333, 0.2621], ["H", 0.0, 0.3333, 0.2621], ["O", 0.1671, 0.3365, 0.646], ["O", 0.8741, 0.3771, 0.7008], ["N", 0.6792, 0.4609, 0.8903], ["La", 0.8538, 0.4326, 0.9285], ["La", 0.8774, 0.7684, 0.7475], ["Hf", 0.0235, 0.3633, 0.6733], ["La", 0.7007, 0.8581, 0.8495], ["O", 0.1036, 0.8144, 0.7606], ["O", 0.5305, 0.2116, 0.7152], ["O", 0.5452, 0.7914, 0.7018], ["O", 0.3719, 0.3983, 0.9102], ["O", 0.343, 0.8764, 0.7225], ["O", 0.7459, 0.224, 0.8926], ["O", 0.1186, 0.8483, 0.8298], ["O", 0.5078, 0.5015, 0.704], ["O", 0.3658, 0.8311, 0.9121], ["La", 0.4029, 0.0169, 0.6771], ["Hf", 0.5281, 0.5158, 0.881], ["O", 0.0317, 0.5095, 0.9624], ["O", 0.3456, 0.6759, 0.9664], ["O", 0.7256, 0.3471, 0.834], ["Hf", 0.3802, 0.3332, 0.8175], ["O", 0.8331, 0.6667, 0.9607], ["Hf", 0.5155, 0.4596, 0.7477], ["O", 0.0641, 0.2986, 0.9042], ["Hf", 0.7609, 0.4079, 0.787], ["La", 0.7685, 0.9884, 0.6795], ["O", 0.036, 0.2239, 0.7047], ["Hf", 0.0189, 0.8625, 0.6761], ["O", 0.4503, 0.1645, 0.9089], ["La", 0.3174, 0.0615, 0.7523], ["O", 0.7548, 0.0888, 0.8337], ["O", 0.474, 0.0485, 0.8504], ["O", 0.0542, 0.1254, 0.8466], ["La", 0.7274, 0.4966, 0.6817], ["O", 0.251, 0.4012, 0.7997], ["La", 0.5175, 0.8512, 0.748], ["O", 0.8929, 0.3468, 0.764], ["O", 0.1612, 0.3286, 0.9637], ["La", 0.0678, 0.2522, 0.7567], ["O", 0.2588, 0.1303, 0.8025], ["O", 0.8809, 0.9977, 0.9097], ["Hf", 0.5882, 0.2492, 0.8728], ["O", 0.3075, 0.2857, 0.743], ["La", 0.14, 0.6455, 0.7226], ["Hf", 0.0507, 0.9907, 0.8156], ["Hf", 0.3861, 0.6209, 0.8055], ["O", 0.638, 0.7935, 0.6466], ["O", 0.0076, 0.5059, 0.6465], ["Hf", 0.3068, 0.9672, 0.9391], ["O", 0.2547, 0.6462, 0.7694], ["O", 0.6556, 0.3427, 0.9624], ["O", 0.5495, 0.0019, 0.6445], ["O", 0.2536, 0.669, 0.829], ["Hf", 0.8008, 0.8083, 0.9354], ["O", 0.6606, 0.3293, 0.6466], ["O", 0.1671, 0.9336, 0.9005], ["O", 0.3381, 0.1668, 0.6472], ["O", 0.6206, 0.1801, 0.7762], ["La", 0.8734, 0.61, 0.8515], ["O", 0.1876, 0.0165, 0.7009], ["La", 0.2584, 0.8206, 0.8695], ["N", 0.8316, 0.1841, 0.9592], ["La", 0.6193, 0.9842, 0.9271], ["Hf", 0.1671, 0.7423, 0.7963], ["O", 0.9689, 0.6924, 0.7043], ["O", 0.1553, 0.825, 0.9647], ["O", 0.4133, 0.2887, 0.8591], ["Hf", 0.4764, 0.3241, 0.9413], ["O", 0.8668, 0.8678, 0.7041], ["O", 0.8536, 0.688, 0.6473], ["O", 0.4892, 0.4941, 0.9636], ["Hf", 0.4481, 0.6308, 0.6738], ["Hf", 0.9864, 0.1648, 0.9408], ["O", 0.1703, 0.8483, 0.6481], ["O", 0.6505, 0.7194, 0.8978], ["O", 0.5151, 0.6286, 0.7665], ["O", 0.9837, 0.9898, 0.9626], ["O", 0.2317, 0.5154, 0.6945], ["La", 0.2537, 0.5365, 0.9305], ["O", 0.4915, 0.4966, 0.6469], ["O", 0.8533, 0.8122, 0.827], ["O", 0.7136, 0.0654, 0.7266], ["La", 0.9385, 0.2858, 0.8594], ["O", 0.369, 0.9303, 0.7897], ["N", 0.6722, 0.8365, 0.9604], ["La", 0.2736, 0.2681, 0.6864], ["O", 0.5516, 0.8469, 0.8072], ["O", 0.3391, 0.6796, 0.645], ["Hf", 0.7264, 0.253, 0.7315], ["O", 0.8648, 0.1967, 0.647], ["O", 0.9846, 0.0186, 0.7753], ["Hf", 0.5656, 0.0456, 0.8122], ["O", 0.9929, 0.9996, 0.6477], ["N", 0.4867, 0.0058, 0.9623], ["O", 0.9436, 0.5834, 0.8027], ["O", 0.5407, 0.3812, 0.7907], ["N", 0.7278, 0.4912, 0.7472], ["La", 0.1944, 0.1511, 0.8898], ["N", 0.4926, 0.57, 0.8386], ["O", 0.0073, 0.5436, 0.8799], ["N", 0.3158, 0.1544, 0.9607]]}, "structure_after_r2scan": {"lattice_angstrom": [[9.228, 5.328, 0.0], [-9.228, 5.328, 0.0], [0.0, 0.0, 44.914]], "sites_fractional": [["Si", 0.0019, 0.5029, 0.6101], ["Si", 0.1693, 0.8353, 0.6109], ["Si", 0.999, 0.0004, 0.6109], ["Si", 0.1688, 0.334, 0.6091], ["Si", 0.3333, 0.6688, 0.609], ["Si", 0.3362, 0.1665, 0.6107], ["Si", 0.4997, 0.4973, 0.61], ["Si", 0.66, 0.823, 0.6102], ["Si", 0.5138, 0.9999, 0.6092], ["Si", 0.6667, 0.3317, 0.6104], ["Si", 0.8373, 0.6696, 0.6104], ["Si", 0.8389, 0.1725, 0.6101], ["C", 0.1669, 0.669, 0.5962], ["C", 0.3399, 0.0002, 0.5976], ["C", 0.1675, 0.1655, 0.5968], ["C", 0.3348, 0.5009, 0.596], ["C", 0.5011, 0.8306, 0.5948], ["C", 0.5002, 0.3322, 0.5962], ["C", 0.6683, 0.6632, 0.5962], ["C", 0.8304, 0.9981, 0.5979], ["C", 0.6728, 0.17, 0.5956], ["C", 0.8343, 0.501, 0.5968], ["C", 0.0031, 0.8362, 0.5965], ["C", 0.0036, 0.3364, 0.5956], ["Si", 0.1665, 0.6672, 0.5542], ["Si", 0.3346, 0.9998, 0.5547], ["Si", 0.1667, 0.1661, 0.5544], ["Si", 0.3336, 0.5001, 0.554], ["Si", 0.5002, 0.8327, 0.5536], ["Si", 0.4999, 0.3331, 0.5542], ["Si", 0.6668, 0.6657, 0.5542], ["Si", 0.8322, 0.9993, 0.5547], ["Si", 0.668, 0.1675, 0.5539], ["Si", 0.8332, 0.5001, 0.5545], ["Si", 0.0006, 0.8338, 0.5543], ["Si", 0.0004, 0.3339, 0.5539], ["C", 0.1667, 0.5, 0.5402], ["C", 0.3333, 0.8333, 0.5402], ["C", 0.1667, 1.0, 0.5402], ["C", 0.3333, 0.3333, 0.5402], ["C", 0.5, 0.6667, 0.5402], ["C", 0.5, 0.1667, 0.5402], ["C", 0.6667, 0.5, 0.5402], ["C", 0.8333, 0.8333, 0.5402], ["C", 0.6667, 1.0, 0.5402], ["C", 0.8333, 0.3333, 0.5402], ["C", 0.0, 0.6667, 0.5402], ["C", 0.0, 0.1667, 0.5402], ["Si", 0.1667, 0.5, 0.498], ["Si", 0.3333, 0.8333, 0.498], ["Si", 0.1667, 1.0, 0.498], ["Si", 0.3333, 0.3333, 0.498], ["Si", 0.5, 0.6667, 0.498], ["Si", 0.5, 0.1667, 0.498], ["Si", 0.6667, 0.5, 0.498], ["Si", 0.8333, 0.8333, 0.498], ["Si", 0.6667, 1.0, 0.498], ["Si", 0.8333, 0.3333, 0.498], ["Si", 0.0, 0.6667, 0.498], ["Si", 0.0, 0.1667, 0.498], ["C", 0.1667, 0.6667, 0.484], ["C", 0.3333, 0.0, 0.484], ["C", 0.1667, 0.1667, 0.484], ["C", 0.3333, 0.5, 0.484], ["C", 0.5, 0.8333, 0.484], ["C", 0.5, 0.3333, 0.484], ["C", 0.6667, 0.6667, 0.484], ["C", 0.8333, 0.0, 0.484], ["C", 0.6667, 0.1667, 0.484], ["C", 0.8333, 0.5, 0.484], ["C", 0.0, 0.8333, 0.484], ["C", 0.0, 0.3333, 0.484], ["Si", 0.1667, 0.6667, 0.442], ["Si", 0.3333, 0.0, 0.442], ["Si", 0.1667, 0.1667, 0.442], ["Si", 0.3333, 0.5, 0.442], ["Si", 0.5, 0.8333, 0.442], ["Si", 0.5, 0.3333, 0.442], ["Si", 0.6667, 0.6667, 0.442], ["Si", 0.8333, 0.0, 0.442], ["Si", 0.6667, 0.1667, 0.442], ["Si", 0.8333, 0.5, 0.442], ["Si", 0.0, 0.8333, 0.442], ["Si", 0.0, 0.3333, 0.442], ["C", 1.0, 0.5, 0.4281], ["C", 0.1667, 0.8333, 0.4281], ["C", 0.0, 0.0, 0.4281], ["C", 0.1667, 0.3333, 0.4281], ["C", 0.3333, 0.6667, 0.4281], ["C", 0.3333, 0.1667, 0.4281], ["C", 0.5, 0.5, 0.4281], ["C", 0.6667, 0.8333, 0.4281], ["C", 0.5, 1.0, 0.4281], ["C", 0.6667, 0.3333, 0.4281], ["C", 0.8333, 0.6667, 0.4281], ["C", 0.8333, 0.1667, 0.4281], ["Si", 1.0, 0.5, 0.3859], ["Si", 0.1667, 0.8333, 0.3859], ["Si", 0.0, 0.0, 0.3859], ["Si", 0.1667, 0.3333, 0.3859], ["Si", 0.3333, 0.6667, 0.3859], ["Si", 0.3333, 0.1667, 0.3859], ["Si", 0.5, 0.5, 0.3859], ["Si", 0.6667, 0.8333, 0.3859], ["Si", 0.5, 1.0, 0.3859], ["Si", 0.6667, 0.3333, 0.3859], ["Si", 0.8333, 0.6667, 0.3859], ["Si", 0.8333, 0.1667, 0.3859], ["C", 0.1667, 0.6667, 0.3719], ["C", 0.3333, 0.0, 0.3719], ["C", 0.1667, 0.1667, 0.3719], ["C", 0.3333, 0.5, 0.3719], ["C", 0.5, 0.8333, 0.3719], ["C", 0.5, 0.3333, 0.3719], ["C", 0.6667, 0.6667, 0.3719], ["C", 0.8333, 0.0, 0.3719], ["C", 0.6667, 0.1667, 0.3719], ["C", 0.8333, 0.5, 0.3719], ["C", 0.0, 0.8333, 0.3719], ["C", 0.0, 0.3333, 0.3719], ["H", 0.1667, 0.6667, 0.348], ["H", 0.3333, 0.0, 0.348], ["H", 0.1667, 0.1667, 0.348], ["H", 0.3333, 0.5, 0.348], ["H", 0.5, 0.8333, 0.348], ["H", 0.5, 0.3333, 0.348], ["H", 0.6667, 0.6667, 0.348], ["H", 0.8333, 0.0, 0.348], ["H", 0.6667, 0.1667, 0.348], ["H", 0.8333, 0.5, 0.348], ["H", 0.0, 0.8333, 0.348], ["H", 0.0, 0.3333, 0.348], ["Si", 0.0071, 0.5021, 0.9994], ["Si", 0.1627, 0.8302, 0.0013], ["Si", 0.9947, 0.9958, 0.0004], ["Si", 0.1643, 0.3319, 0.0011], ["Si", 0.3355, 0.6705, 0.0022], ["Si", 0.3256, 0.1611, 0.9996], ["Si", 0.4963, 0.4999, 0.0003], ["Si", 0.6643, 0.8332, 0.999], ["Si", 0.4958, 0.9999, 0.9997], ["Si", 0.6632, 0.3327, 0.0001], ["Si", 0.8312, 0.6646, 0.9985], ["Si", 0.8291, 0.1691, 0.9986], ["C", 0.1665, 0.667, 0.0149], ["C", 0.329, 0.9983, 0.0146], ["C", 0.1619, 0.1637, 0.0138], ["C", 0.3308, 0.499, 0.0145], ["C", 0.5017, 0.8363, 0.0146], ["C", 0.496, 0.3314, 0.0136], ["C", 0.6653, 0.6656, 0.0132], ["C", 0.8308, 0.0014, 0.0133], ["C", 0.6641, 0.1677, 0.0136], ["C", 0.8346, 0.4995, 0.0121], ["C", 0.9953, 0.8305, 0.0138], ["C", 0.9982, 0.3329, 0.0139], ["Si", 0.1664, 0.6665, 0.0564], ["Si", 0.3327, 0.9998, 0.0562], ["Si", 0.1657, 0.1657, 0.056], ["Si", 0.3328, 0.4995, 0.0563], ["Si", 0.5009, 0.8343, 0.0561], ["Si", 0.4991, 0.3324, 0.0558], ["Si", 0.6666, 0.6666, 0.0556], ["Si", 0.8326, 0.0004, 0.0556], ["Si", 0.6664, 0.1667, 0.0557], ["Si", 0.8338, 0.5, 0.0554], ["Si", 0.9987, 0.8327, 0.056], ["Si", 0.9993, 0.333, 0.0559], ["C", 0.1667, 0.5, 0.07], ["C", 0.3333, 0.8333, 0.07], ["C", 0.1667, 1.0, 0.07], ["C", 0.3333, 0.3333, 0.07], ["C", 0.5, 0.6667, 0.07], ["C", 0.5, 0.1667, 0.07], ["C", 0.6667, 0.5, 0.07], ["C", 0.8333, 0.8333, 0.07], ["C", 0.6667, 1.0, 0.07], ["C", 0.8333, 0.3333, 0.07], ["C", 0.0, 0.6667, 0.07], ["C", 0.0, 0.1667, 0.07], ["Si", 0.1667, 0.5, 0.1121], ["Si", 0.3333, 0.8333, 0.1121], ["Si", 0.1667, 1.0, 0.1121], ["Si", 0.3333, 0.3333, 0.1121], ["Si", 0.5, 0.6667, 0.1121], ["Si", 0.5, 0.1667, 0.1121], ["Si", 0.6667, 0.5, 0.1121], ["Si", 0.8333, 0.8333, 0.1121], ["Si", 0.6667, 1.0, 0.1121], ["Si", 0.8333, 0.3333, 0.1121], ["Si", 0.0, 0.6667, 0.1121], ["Si", 0.0, 0.1667, 0.1121], ["C", 0.1667, 0.6667, 0.1262], ["C", 0.3333, 0.0, 0.1262], ["C", 0.1667, 0.1667, 0.1262], ["C", 0.3333, 0.5, 0.1262], ["C", 0.5, 0.8333, 0.1262], ["C", 0.5, 0.3333, 0.1262], ["C", 0.6667, 0.6667, 0.1262], ["C", 0.8333, 0.0, 0.1262], ["C", 0.6667, 0.1667, 0.1262], ["C", 0.8333, 0.5, 0.1262], ["C", 0.0, 0.8333, 0.1262], ["C", 0.0, 0.3333, 0.1262], ["Si", 0.1667, 0.6667, 0.1682], ["Si", 0.3333, 0.0, 0.1682], ["Si", 0.1667, 0.1667, 0.1682], ["Si", 0.3333, 0.5, 0.1682], ["Si", 0.5, 0.8333, 0.1682], ["Si", 0.5, 0.3333, 0.1682], ["Si", 0.6667, 0.6667, 0.1682], ["Si", 0.8333, 0.0, 0.1682], ["Si", 0.6667, 0.1667, 0.1682], ["Si", 0.8333, 0.5, 0.1682], ["Si", 0.0, 0.8333, 0.1682], ["Si", 0.0, 0.3333, 0.1682], ["C", 1.0, 0.5, 0.1821], ["C", 0.1667, 0.8333, 0.1821], ["C", 0.0, 0.0, 0.1821], ["C", 0.1667, 0.3333, 0.1821], ["C", 0.3333, 0.6667, 0.1821], ["C", 0.3333, 0.1667, 0.1821], ["C", 0.5, 0.5, 0.1821], ["C", 0.6667, 0.8333, 0.1821], ["C", 0.5, 1.0, 0.1821], ["C", 0.6667, 0.3333, 0.1821], ["C", 0.8333, 0.6667, 0.1821], ["C", 0.8333, 0.1667, 0.1821], ["Si", 1.0, 0.5, 0.2242], ["Si", 0.1667, 0.8333, 0.2242], ["Si", 0.0, 0.0, 0.2242], ["Si", 0.1667, 0.3333, 0.2242], ["Si", 0.3333, 0.6667, 0.2242], ["Si", 0.3333, 0.1667, 0.2242], ["Si", 0.5, 0.5, 0.2242], ["Si", 0.6667, 0.8333, 0.2242], ["Si", 0.5, 1.0, 0.2242], ["Si", 0.6667, 0.3333, 0.2242], ["Si", 0.8333, 0.6667, 0.2242], ["Si", 0.8333, 0.1667, 0.2242], ["C", 0.1667, 0.6667, 0.2383], ["C", 0.3333, 0.0, 0.2383], ["C", 0.1667, 0.1667, 0.2383], ["C", 0.3333, 0.5, 0.2383], ["C", 0.5, 0.8333, 0.2383], ["C", 0.5, 0.3333, 0.2383], ["C", 0.6667, 0.6667, 0.2383], ["C", 0.8333, 0.0, 0.2383], ["C", 0.6667, 0.1667, 0.2383], ["C", 0.8333, 0.5, 0.2383], ["C", 0.0, 0.8333, 0.2383], ["C", 0.0, 0.3333, 0.2383], ["H", 0.1667, 0.6667, 0.2621], ["H", 0.3333, 0.0, 0.2621], ["H", 0.1667, 0.1667, 0.2621], ["H", 0.3333, 0.5, 0.2621], ["H", 0.5, 0.8333, 0.2621], ["H", 0.5, 0.3333, 0.2621], ["H", 0.6667, 0.6667, 0.2621], ["H", 0.8333, 0.0, 0.2621], ["H", 0.6667, 0.1667, 0.2621], ["H", 0.8333, 0.5, 0.2621], ["H", 0.0, 0.8333, 0.2621], ["H", 0.0, 0.3333, 0.2621], ["O", 0.1653, 0.3335, 0.6459], ["O", 0.8726, 0.3731, 0.7012], ["N", 0.6749, 0.4532, 0.8912], ["La", 0.8538, 0.428, 0.9285], ["La", 0.872, 0.7623, 0.7468], ["Hf", 0.0204, 0.3593, 0.6726], ["La", 0.6904, 0.8521, 0.8504], ["O", 0.0977, 0.8093, 0.7613], ["O", 0.5263, 0.2025, 0.7147], ["O", 0.5447, 0.7862, 0.7018], ["O", 0.3694, 0.3949, 0.91], ["O", 0.3349, 0.8661, 0.7216], ["O", 0.7436, 0.2181, 0.8925], ["O", 0.1167, 0.8431, 0.8299], ["O", 0.5045, 0.4953, 0.7042], ["O", 0.3649, 0.8264, 0.9118], ["La", 0.3972, 0.0097, 0.6762], ["Hf", 0.5254, 0.5102, 0.8808], ["O", 0.0302, 0.5078, 0.9627], ["O", 0.3449, 0.6756, 0.9664], ["O", 0.7206, 0.3412, 0.8344], ["Hf", 0.3701, 0.3215, 0.8171], ["O", 0.8323, 0.6668, 0.9611], ["Hf", 0.5099, 0.4524, 0.7478], ["O", 0.0609, 0.2975, 0.9045], ["Hf", 0.756, 0.4008, 0.7871], ["La", 0.7663, 0.9847, 0.6794], ["O", 0.0303, 0.2171, 0.7042], ["Hf", 0.0152, 0.8567, 0.6756], ["O", 0.4465, 0.1598, 0.9089], ["La", 0.3117, 0.0527, 0.7514], ["O", 0.7529, 0.0846, 0.8335], ["O", 0.4717, 0.038, 0.8508], ["O", 0.0662, 0.1318, 0.8457], ["La", 0.7238, 0.4908, 0.6812], ["O", 0.2461, 0.3946, 0.799], ["La", 0.5112, 0.8437, 0.7474], ["O", 0.8896, 0.3408, 0.7644], ["O", 0.1577, 0.3237, 0.9639], ["La", 0.0582, 0.2409, 0.756], ["O", 0.2544, 0.1203, 0.8016], ["O", 0.8776, 0.9954, 0.9098], ["Hf", 0.5845, 0.2418, 0.8729], ["O", 0.3023, 0.2778, 0.7429], ["La", 0.1325, 0.6342, 0.7224], ["Hf", 0.0475, 0.9848, 0.8159], ["Hf", 0.3824, 0.6135, 0.8053], ["O", 0.6356, 0.7914, 0.6464], ["O", 0.0048, 0.5025, 0.6466], ["Hf", 0.3064, 0.9658, 0.9392], ["O", 0.2509, 0.6407, 0.7692], ["O", 0.6559, 0.3416, 0.9625], ["O", 0.5487, 0.9994, 0.6448], ["O", 0.25, 0.6622, 0.829], ["Hf", 0.8014, 0.8068, 0.9359], ["O", 0.6604, 0.3258, 0.6465], ["O", 0.1647, 0.931, 0.9011], ["O", 0.3364, 0.1644, 0.6472], ["O", 0.6164, 0.173, 0.7762], ["La", 0.8683, 0.6037, 0.8514], ["O", 0.1833, 0.0115, 0.7006], ["La", 0.2485, 0.8088, 0.87], ["N", 0.8297, 0.1802, 0.9595], ["La", 0.6165, 0.9794, 0.9275], ["Hf", 0.1637, 0.7359, 0.7961], ["O", 0.9654, 0.6869, 0.704], ["O", 0.1563, 0.8259, 0.965], ["O", 0.4126, 0.2841, 0.8587], ["Hf", 0.478, 0.3235, 0.9412], ["O", 0.8634, 0.8624, 0.7039], ["O", 0.8504, 0.6838, 0.6473], ["O", 0.4856, 0.4895, 0.9637], ["Hf", 0.4478, 0.6279, 0.6732], ["Hf", 0.9837, 0.1618, 0.941], ["O", 0.1674, 0.8442, 0.648], ["O", 0.649, 0.7136, 0.8979], ["O", 0.5156, 0.6244, 0.7664], ["O", 0.9837, 0.9892, 0.9628], ["O", 0.229, 0.5094, 0.6944], ["La", 0.2533, 0.5339, 0.9313], ["O", 0.4919, 0.4943, 0.6469], ["O", 0.8551, 0.8122, 0.8315], ["O", 0.7114, 0.061, 0.7267], ["La", 0.9364, 0.2824, 0.8591], ["O", 0.3648, 0.9236, 0.7892], ["N", 0.6727, 0.8345, 0.9606], ["La", 0.2696, 0.2632, 0.6861], ["O", 0.5471, 0.8409, 0.8071], ["O", 0.3365, 0.6763, 0.6452], ["Hf", 0.722, 0.2477, 0.7315], ["O", 0.8627, 0.1924, 0.6469], ["O", 0.9735, 0.0058, 0.7762], ["Hf", 0.5605, 0.0382, 0.8121], ["O", 0.9903, 0.9958, 0.6479], ["N", 0.4873, 0.0038, 0.9622], ["O", 0.9376, 0.5783, 0.8025], ["O", 0.5345, 0.3739, 0.7914], ["N", 0.7209, 0.4805, 0.7471], ["La", 0.1943, 0.1483, 0.8898], ["N", 0.4878, 0.5657, 0.8388], ["O", 0.0084, 0.5472, 0.8805], ["N", 0.318, 0.1532, 0.9608]]}, "definitions": "The barrier for holes is the channel's valence edge less the insulator's, and that for electrons is the insulator's conduction edge less the channel's. By our own rule, the glass's valence edge passes over one filled level for every 20 anions, which in oxides usually puts it 0.2 to 0.7 eV under the highest, and with nitrogen can put it further. Its conduction edge passes over up to as many empty levels that are spread over fewer than ten atoms.", "run_times": ["r²SCAN and HSE06 on the channel's crystal (8 atoms): 8 s on 16 vCPUs (Intel Xeon).", "melt, quench and vibrations of the glass with PET-MAD, 6 runs (96 atoms): 1,494 to 1,946 s each on 4 vCPUs (AMD EPYC).", "r²SCAN relaxation of the glass in the DFT code, 6 runs (96 atoms): 214 to 1,687 s each on 16 vCPUs (Intel Xeon).", "levels of the glass in the DFT code, once with HSE06 and twice with dielectric-dependent PBE0, 6 runs (96 atoms): 735 to 1,010 s each on 16 vCPUs (Intel Xeon).", "melt and quench of the insulator on the channel with PET-MAD, 10 runs (270 atoms): 525 to 1,299 s each on 16 vCPUs (AMD EPYC, Intel Xeon).", "r²SCAN relaxation of the stack in the DFT code, 10 runs (366 atoms): 244 to 863 s each on 16 vCPUs (Intel Xeon)."]}